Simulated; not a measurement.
{"formula": "Cu3VSe4", "space_group": "P-43m", "property": "self-trapping of a carrier as a small polaron", "of": {"carrier": "electron"}, "method": {"name": "r²SCAN supercell at one k-point, searched from several distortions in PBEsol, with the carrier's self-interaction avoided by taking its energy from an orbital of the distorted, neutral cell and its forces from a run with a twentieth of it", "program": "VASP 6.6.1, with our DFT code for the permittivities", "known_error": "In 34 cases in oxides and halides, of which only three were free holes, it agreed with measurement on whether a carrier traps itself."}, "notes": ["A starting distortion around a single atom was calculated for V and Cu, and for no other element.", "The remaining notes are on the crystal's structure and ground state.", "r²SCAN puts Cu's and Ag's filled d levels too high, so such a compound's gap is typically 0.6 to 1.1 eV too narrow, and can close."], "values": {"trapping_energy_eV": 0.0}, "structure": {"cell": {"a": 5.582}, "sites": [["Cu", "3c", 0, 0.5, 0.5], ["V", "1b", 0.5, 0.5, 0.5], ["Se", "4e", 0.2573, 0.2573, 0.2573]], "relaxed_in": "r²SCAN", "starting_structure": "a calculated one from the Materials Project"}, "ground_state": {"method": "r²SCAN", "program": "our DFT code", "energy_above_hull_meV_per_atom": 0, "magnetic_order": "none"}, "notes_on_the_results": {"notes": ["The supercell has 48 atoms, and its images lie 9.7 Å apart. In that cell, at one mean-value k-point, away from Γ, VASP relaxed two starting distortions with PBEsol, in which none bound the electron, and then the likeliest of them with r²SCAN. In r²SCAN, at that k-point, the undistorted cell's lowest empty orbital is 71% on V, 17% on Cu and 12% on Se, counting only what lies within spheres about the atoms, which would miss much of it if it is s-like.", "No self-trapped electron was found. From the likeliest starting structure it spread too far to count as localised in both functionals, even when the forces that it exerts on the atoms were artificially increased. So the trapping energy is given as 0. A large polaron, wider than the cell, isn't ruled out."]}, "run_times": {"this_property": ["Our DFT code, r²SCAN single point (8 atoms, 54 k-points): 7 s on 4 vCPUs (AMD EPYC).", "Our DFT code, r²SCAN DFPT Γ-point phonons, permittivity and Born charges with their ground state (8 atoms, 128 k-points, further k-points of its own for the field's response): 59 s on 4 vCPUs (AMD EPYC 9R45).", "pydefect, finite-size charge corrections: 2 s on 4 vCPUs (AMD EPYC)."]}}